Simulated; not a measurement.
{"formula": "BaRuIrGe2", "space_group": "I-4m2", "property": "electron–phonon coupling and superconductivity", "method": {"name": "Harmonic phonons and their coupling to the electrons by linear response in r²SCAN, without spin–orbit coupling, and then the isotropic Eliashberg equations, with an assumed μ* of 0.13, the conventional value (arXiv:cond-mat/9604124), which we take at the phonons' root mean square energy", "program": "dft", "known_error": "In our tests on 39 superconductors it gave 0.3 to 5.5 times the measured transition temperature, and typically 1.3 times, on 20 its λ was typically 1.5 times the value inferred from experiment, and a few metals that hardly superconduct, or don't, got transitions of up to 12 K."}, "notes": ["The mesh of phonons stands for a supercell 12 Å wide. The electrons' smearing of 0.4 eV, with which the phonons were calculated, can hide a weak charge-density wave. For the sums over the Fermi surface, the phonons and their coupling were interpolated onto a much denser mesh.", "Spin–orbit coupling is left out, which may matter with Ir.", "A transition temperature of zero means that none was found down to 0.1 K."], "values": {"electron_phonon_coupling_lambda": 0.26, "lambda_by_the_element_that_moves": {"Ba": 0.05, "Ru": 0.05, "Ir": 0.06, "Ge": 0.09}, "three_lowest_branches_share_of_lambda_percent": 42, "most_strongly_coupled_share_of_the_zone_that_gives_half_of_lambda_percent": 39, "superconducting_temperature_K": 0.0, "superconducting_temperature_at_other_mu_star_K": {"0.10": 0, "0.16": 0}, "superconducting_temperature_anisotropic_K": 0.0, "sommerfeld_coefficient_with_phonon_enhancement_mJ_per_K2_per_mol_of_formula_units": 5.4, "states_of_both_spins_at_fermi_level_per_eV_per_atom": 0.36, "plasma_energy_eV": 3.5, "root_mean_square_fermi_speed_1e6_m_per_s": 0.52, "coupling_weighted_logarithmic_mean_phonon_energy_meV": 13, "coupling_weighted_root_mean_square_phonon_energy_meV": 18, "lambda_times_mean_square_phonon_energy_meV2": 83, "phonon_energy_below_which_half_of_lambda_lies_meV": 12, "highest_phonon_energy_meV": 34}, "structure": {"cell": {"a": 4.291, "c": 11.427}, "sites": [["Ba", "2a", 0, 0, 0], ["Ru", "2c", 0, 0.5, 0.25], ["Ir", "2d", 0, 0.5, 0.75], ["Ge", "4e", 0, 0, 0.3512]], "relaxed_in": "r²SCAN", "starting_structure": "a calculated one from the Alexandria database"}, "ground_state": {"method": "r²SCAN", "program": "dft", "energy_above_hull_meV_per_atom": 0, "magnetic_order": "none"}, "notes_on_the_results": {"notes": ["With an eighth of the points on the mesh for the Fermi surface, λ comes out within 1%. The full mesh's density of states is within 3% of the converged one. The phonons' own mesh wasn't refined. At q = (0.5, 0, 0.5) in the reciprocal axes of the cell that is given, where a distortion would double the primitive cell, the phonons are merely interpolated, so an instability there could be missed."]}, "run_times": {"this_property": ["r²SCAN single point, 2 runs (5 atoms): 6 s (100 k-points) and 21 s (864 k-points) on 4 vCPUs (Intel Xeon).", "r²SCAN relaxation (5 atoms, 400 k-points, 2 steps): 10 s on 4 vCPUs (Intel Xeon).", "r²SCAN DFPT electron–phonon coupling with its ground state, Boltzmann resistivity and Eliashberg equations (5 atoms, 432 k-points, 16-point q-mesh, 8,192-point fine k- and q-mesh): 45 min on 60 vCPUs (Intel Xeon).", "Together these used 45 vCPU-hours."]}}